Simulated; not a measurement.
{"formula": "Ag2HgSiSe3S", "space_group": "Cm", "property": "surface energy and band edges", "of": {"face": "(0 0 1)", "terminations": ["half a plane of Ag, with 2 Se at 1.62 Å beneath it as cut", "half a plane of Ag, with Se at 1.29 Å beneath it as cut"]}, "method": {"name": "r²SCAN+rVV10 on a slab", "program": "dft"}, "notes": ["The cut leaves half of one plane on each side, and a face that ends in a whole plane can have very different values.", "The cut breaks 9.0 Ag–Se (2.59 to 2.70 Å) and 3.0 Ag–S (2.48 Å) bonds per nm², for the two new faces together.", "The slab's two sides differ, so its energy and stress are their means, and any pair of numbers is in the order of the terminations.", "The slab is bare and stoichiometric. A learned potential (PET-OMat) chose its cut.", "The values leave out spin–orbit coupling.", "The remaining notes are on the crystal's structure and ground state.", "r²SCAN+rVV10 puts Cu's and Ag's filled d levels too high, so such a compound's gap is typically 0.6 to 1.1 eV too narrow, and can close."], "caution": "Some of these results are doubtful; see the notes after them.", "values": {"mean_surface_energy_J_per_m2": null, "ionisation_energy_eV": null, "electron_affinity_eV": null}, "structure": {"cell": {"a": 8.233, "b": 8.092, "c": 7.083, "beta": 124.71}, "sites": [["Ag", "4b", 0, 0.2216, 0], ["Hg", "2a", 0.5828, 0, 0.5001], ["Si", "2a", 1.0372, 0, 0.4786], ["Se", "2a", 0.6978, 0, 0.2221], ["Se", "4b", 0.1248, 0.2211, 0.7218], ["S", "2a", 0.1646, 0, 0.2918]], "relaxed_in": "r²SCAN+rVV10", "starting_structure": "a calculated one from the Open Quantum Materials Database", "slab": {"atoms": 32, "thickness_A": 23.3, "surface_cell": {"a": 5.77, "b": 5.77, "gamma": 89.0}}}, "ground_state": {"method": "r²SCAN+rVV10", "program": "dft", "energy_above_hull_meV_per_atom": 42, "magnetic_order": "none"}, "notes_on_the_results": {"notes": ["As cut, the slab has an electric field inside, from a polar cut or from charge that passes between its sides, and it wasn't relaxed. Another termination of this face needn't have one. Such a field tilts a slab's levels, and makes its energy depend on its thickness. So its figures are unreliable, and none is given as a value.", "The remaining notes are on the crystal's structure and ground state.", "The crystal's relaxation moved far from the starting structure."], "on_the_method": {"known_error": "None applies, since it gives no value."}}, "run_times": {"this_property": ["The learned potential PET-OMat, first guess at the structure, which DFT may not use (8 atoms): 15 s on 4 vCPUs (AMD EPYC).", "The learned potential PET-OMat, screening and relaxations of candidate slabs, 4 runs (at most 128 atoms): from 45 s (1 face) to 3.2 min (13 faces) on 16 vCPUs, summing to 6.8 min.", "r²SCAN+rVV10 single point, 16 runs: from 14 s (16 atoms, 84 k-points) to 6.2 min (64 atoms, 40 k-points, cell with vacuum) on 16 vCPUs (AMD EPYC), summing to 32 min.", "r²SCAN+rVV10 single point, 3 runs: from 30 s (8 atoms, 150 k-points) to 49 s (8 atoms, 144 k-points) on 4 vCPUs, summing to 2.1 min.", "r²SCAN+rVV10 relaxation in a fixed cell, 5 runs (cell with vacuum): from 57 s (24 atoms, 16 k-points, 8 steps) to 4.6 min (64 atoms, 12 k-points, 9 steps) on 16 vCPUs (AMD EPYC), summing to 14 min.", "r²SCAN+rVV10 single point with band energies, 2 runs (cell with vacuum): 94 s (40 atoms, 16 k-points, bands at 20 k-points) and 3.6 min (64 atoms, 12 k-points, bands at 17 k-points) on 16 vCPUs (AMD EPYC).", "r²SCAN+rVV10 single point with band energies, 2 runs (8 atoms, bands at 1 k-point): 15 s (75 k-points) and 17 s (100 k-points) on 4 vCPUs (AMD EPYC).", "HSE06 single point with band energies (8 atoms, 75 k-points, bands at 2 k-points): 60 s on 16 vCPUs (Intel Xeon).", "HSE06 single point (48 atoms, 6 k-points, cell with vacuum): 27 min on 32 vCPUs (AMD EPYC).", "Together these used 30 vCPU-hours.", "These runs were for 5 cuts of its faces together."]}}